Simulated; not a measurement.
{"formula": "Ca5Ga3", "space_group": "I4/mcm", "property": "Bader charges", "method": {"name": "r²SCAN, with Bader's analysis of the density", "program": "our DFT code", "known_error": "In our tests on over 100 crystals, our DFT code's and VASP's mean charges of an element differed by 0.01 e in the median, and by about 0.3 e at most, in perchlorates, where our DFT code's match a calculation with all the electrons."}, "notes": ["Sites are numbered by element in the order of the structure's list, and are given only where an element's atoms differ by 0.05 e or more.", "A Bader charge is not an oxidation state: in a salt it's usually smaller, and in an alloy it also counts how the atoms share the space.", "Our own script averages the atoms' charges, and gives any maximum of the density on a bond between two like atoms of a non-metal or metalloid to those atoms."], "caution": "Some of these results are doubtful; see the notes after them.", "structure": {"cell": {"a": 7.914, "c": 14.886}, "sites": [["Ca", "4c", 0, 0, 0], ["Ca", "16l", 0.1789, 0.6789, 0.1436], ["Ga", "4a", 0, 0, 0.25], ["Ga", "8h", 0.391, 0.891, 0]], "relaxed_in": "r²SCAN", "starting_structure": "a calculated one from the Materials Project"}, "values": {"mean_charges_e": null}, "ground_state": {"method": "r²SCAN", "program": "our DFT code", "energy_above_hull_meV_per_atom": 6, "magnetic_order": "ferromagnetic", "kind_of_order_is_decided_in_this_method": false}, "notes_on_the_results": {"notes": ["A run for this analysis departs from the ground state's: a moment differs by 0.18 μB. So one of the two isn't converged, or they are in different states. For that reason its figures, which follow, don't count as the crystal's values.", "Bader charges, in e, as each element's mean: Ca +1.28 and Ga −2.14.", "Where an element's atoms differ, their charges by site are: Ga1 −2.79 and Ga2 −1.81.", "The atoms' regions have mean volumes, in Å³, of: Ca 17.6 and Ga 48.4.", "The remaining notes are on the crystal's structure and ground state.", "The magnetic order is undecided, since the lowest states are too close to rank with confidence. DFT often gives a metal weak moments that the real one lacks, so this one's may not be real."]}, "run_times": {"this_property": ["Our DFT code, r²SCAN single point with Bader charges, 2 runs (16 atoms, 200 k-points, spin-polarised): 50 to 57 s each on 16 vCPUs (AMD EPYC)."]}}